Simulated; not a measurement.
{"material": "amorphous Hf₀.₈Al₀.₂O₁.₉ on SiGe₃", "family": "amorphous insulators on silicon, germanium and other cubic channels", "design": {"channel": "SiGe3", "host": "Hf", "guest": "Al", "share": 0.2, "nitrogen": 0}, "what": "one periodic stack of amorphous Hf₀.₈Al₀.₂O₁.₉ and SiGe₃(001), with two interfaces", "formula": "Al8Hf32Ge64O92Si24", "method": "A stack is periodic, with two abrupt interfaces on SiGe₃(001), and has no native oxide, interlayer, hydrogen or fixed charge. The insulator has just enough extra anions to take the electrons of the faces' cut bonds. The channel is an unstrained, ordered cell of eight atoms, and not a random alloy. The insulator was melted and quenched between the faces by the learned potential PET-MAD, with every mass set to 25 u, under restraints that keep the channel whole, its back bonds free of anions, the anions apart and the film unpolarised. Then r²SCAN relaxed it for up to about eight steps at one k-point, with the channel's inner planes held, and lined up the two sides by the potentials at their atoms. The insulator's edges are medians over 6 cells of the glass alone, which PET-MAD quenched and r²SCAN relaxed. They are from PBE0 with 1/ε∞ of exact exchange, in one snapshot of PET-MAD's zero-point and 300 K vibrations. The channel's edges are HSE06's at r²SCAN's lattice, with the valence edge raised as spin–orbit coupling raises r²SCAN's. The code is our DFT code, but for the channel's lattice and spin–orbit shift and the glass's ε∞, which are VASP's.", "check_against_measurements": {"summary": "This method failed its check, against internal photoemission from one group on 12 channels and photoemission from seven groups on silicon. Between channels, a change in the insulator's conduction edge over the channel's valence edge was 0.68 eV off (root mean square), where 0.5 was allowed and predicting no change gives 0.70. A change of insulator was 0.69 eV off for electrons, against 0.64, and 0.87 for holes, against 0.92. Without silica, both were about twice as far off as predicting no change. Against internal photoemission, the conduction edges of insulators other than silica lay 0.5 eV too low on silicon, on average, and 0.5 eV too high on germanium. Barriers for holes were 0.7 eV too high on average, and Al₂O₃'s and HfO₂'s on silicon 0.9 to 2.3 eV too high. Nine of the alloy channels weren't compared, SiGe among them. The channel's gap, which the barrier for electrons subtracts, is unchecked, as are the density, the permittivity and the bonds.", "properties": {}}, "caveats": ["The potential feels no long-range field, and it sets where the ions near the interface end up, and so the interface's dipole. Melting eight pairs again in r²SCAN moved their mean barriers by up to 0.7 eV, and the standard errors leave that out.", "A stack has a gap if r²SCAN gives it over 0.3 eV at its one k-point. The others are averaged in, and the mean is unsound if they are the majority.", "By our own rule, a cell is partly crystallised if its cations' strongest Bragg peak is over half a perfect crystal's. Glassy ones have 0.15 to 0.4 of it, and some lie between.", "The hybrid's gaps of these glasses can miss those of real films by about 2 eV either way. Silica's is 9.9 eV against a measured 8.9 (Afanas'ev and Stesmans, 2000)."], "this_stack": {"electron_barrier_ev": 2.515, "hole_barrier_ev": 3.058, "r2scan_gap_at_one_k_point_ev": 1.085}, "mean_of_all_stacks": {"electron_barrier_ev": 2.418, "hole_barrier_ev": 3.154, "percent_with_a_gap": 100.0}, "partly_crystallised": false, "strongest_bragg_peak_of_the_cations": 0.329, "mean_atom_of_the_channel_faces": {"bonds_to_insulator_anions": 2.125, "bonds_to_insulator_cations": 0.0, "bonds_along_the_face": 0.0, "share_with_under_four_bonds": 0.0}, "largest_force_left_ev_angstrom": 0.284, "quench_ps": 14.1, "structure_from_learned_potential": {"lattice_angstrom": [[11.229, 0.0, 0.0], [0.0, 11.229, 0.0], [0.0, 0.0, 28.967]], "sites_fractional": [["Ge", 0.0223, 0.0233, 0.4847], ["Ge", 0.2378, 0.2499, 0.477], ["Ge", 0.0026, 0.5393, 0.4822], ["Ge", 0.2379, 0.7272, 0.4868], ["Ge", 0.5267, 0.0328, 0.4836], ["Ge", 0.7313, 0.2537, 0.483], ["Ge", 0.5409, 0.5191, 0.4819], ["Ge", 0.7061, 0.7551, 0.5028], ["Ge", 0.3778, 0.1273, 0.4337], ["Ge", 0.3832, 0.6257, 0.4373], ["Ge", 0.8748, 0.131, 0.4382], ["Ge", 0.8559, 0.6512, 0.4364], ["Si", 0.1191, 0.3922, 0.436], ["Si", 0.1298, 0.8745, 0.4385], ["Si", 0.6325, 0.3821, 0.4295], ["Si", 0.63, 0.8792, 0.4386], ["Si", 0.2507, 0.9972, 0.3893], ["Si", 0.2536, 0.5024, 0.3891], ["Si", 0.7531, 0.0, 0.3902], ["Si", 0.7585, 0.5065, 0.3868], ["Ge", 0.0021, 0.2561, 0.389], ["Ge", 0.0022, 0.7546, 0.3888], ["Ge", 0.5022, 0.2549, 0.3865], ["Ge", 0.5036, 0.7574, 0.3894], ["Ge", 0.1264, 0.1236, 0.3392], ["Ge", 0.3736, 0.3764, 0.3392], ["Ge", 0.1264, 0.6236, 0.3392], ["Ge", 0.3736, 0.8764, 0.3392], ["Ge", 0.6264, 0.1236, 0.3392], ["Ge", 0.8736, 0.3764, 0.3392], ["Ge", 0.6264, 0.6236, 0.3392], ["Ge", 0.8736, 0.8764, 0.3392], ["Ge", 0.0014, 0.9986, 0.2897], ["Ge", 0.2486, 0.2514, 0.2897], ["Ge", 0.0014, 0.4986, 0.2897], ["Ge", 0.2486, 0.7514, 0.2897], ["Ge", 0.5014, 0.9986, 0.2897], ["Ge", 0.7486, 0.2514, 0.2897], ["Ge", 0.5014, 0.4986, 0.2897], ["Ge", 0.7486, 0.7514, 0.2897], ["Ge", 0.3736, 0.1236, 0.2412], ["Ge", 0.3736, 0.6236, 0.2412], ["Ge", 0.8736, 0.1236, 0.2412], ["Ge", 0.8736, 0.6236, 0.2412], ["Si", 0.1264, 0.3764, 0.2412], ["Si", 0.1264, 0.8764, 0.2412], ["Si", 0.6264, 0.3764, 0.2412], ["Si", 0.6264, 0.8764, 0.2412], ["Si", 0.2486, 0.9986, 0.1938], ["Si", 0.2486, 0.4986, 0.1938], ["Si", 0.7486, 0.9986, 0.1938], ["Si", 0.7486, 0.4986, 0.1938], ["Ge", 0.0014, 0.2514, 0.1938], ["Ge", 0.0014, 0.7514, 0.1938], ["Ge", 0.5014, 0.2514, 0.1938], ["Ge", 0.5014, 0.7514, 0.1938], ["Ge", 0.1264, 0.1236, 0.1454], ["Ge", 0.3736, 0.3764, 0.1454], ["Ge", 0.1264, 0.6236, 0.1454], ["Ge", 0.3736, 0.8764, 0.1454], ["Ge", 0.6264, 0.1236, 0.1454], ["Ge", 0.8736, 0.3764, 0.1454], ["Ge", 0.6264, 0.6236, 0.1454], ["Ge", 0.8736, 0.8764, 0.1454], ["Ge", 0.9985, 0.0003, 0.0909], ["Ge", 0.256, 0.2452, 0.0922], ["Ge", 0.0125, 0.4896, 0.0963], ["Ge", 0.2413, 0.7547, 0.0964], ["Ge", 0.5053, 0.9968, 0.0954], ["Ge", 0.7541, 0.2468, 0.096], ["Ge", 0.5037, 0.4921, 0.0925], ["Ge", 0.7509, 0.7505, 0.0958], ["Ge", 0.3767, 0.1067, 0.0425], ["Ge", 0.3573, 0.6173, 0.0516], ["Ge", 0.8543, 0.1128, 0.042], ["Ge", 0.8767, 0.6137, 0.0531], ["Si", 0.138, 0.3727, 0.0429], ["Si", 0.122, 0.8681, 0.0413], ["Si", 0.6366, 0.363, 0.0433], ["Si", 0.6342, 0.8794, 0.047], ["Si", 0.2809, 0.9498, 0.996], ["Si", 0.2247, 0.5281, 0.9952], ["Si", 0.7196, 0.9784, 0.9798], ["Si", 0.7895, 0.4702, 0.0037], ["Ge", 0.9878, 0.2582, 0.0003], ["Ge", 0.9953, 0.7183, 0.995], ["Ge", 0.5279, 0.2127, 0.9941], ["Ge", 0.4874, 0.7507, 0.0108], ["O", 0.3346, 0.5458, 0.8552], ["O", 0.9056, 0.3969, 0.9797], ["Al", 0.5617, 0.1427, 0.9018], ["O", 0.4049, 0.6601, 0.7689], ["Hf", 0.0542, 0.6044, 0.587], ["Hf", 0.7443, 0.1354, 0.8155], ["O", 0.236, 0.8452, 0.8527], ["O", 0.0283, 0.2211, 0.8012], ["O", 0.3159, 0.8886, 0.7256], ["O", 0.4096, 0.8735, 0.6121], ["Hf", 0.5665, 0.5058, 0.6649], ["Hf", 0.1844, 0.0228, 0.7032], ["O", 0.8691, 0.9254, 0.6178], ["Hf", 0.0153, 0.2438, 0.8788], ["Hf", 0.377, 0.4819, 0.7829], ["O", 0.5304, 0.4027, 0.8056], ["Hf", 0.223, 0.8422, 0.6018], ["O", 0.8529, 0.0002, 0.9568], ["O", 0.6276, 0.0878, 0.9612], ["Hf", 0.5421, 0.7454, 0.7232], ["O", 0.7503, 0.5271, 0.7939], ["O", 0.9354, 0.5248, 0.5386], ["Hf", 0.7568, 0.4886, 0.5704], ["O", 0.6583, 0.616, 0.7101], ["Hf", 0.057, 0.0382, 0.803], ["O", 0.2254, 0.6601, 0.6108], ["O", 0.1805, 0.2153, 0.7079], ["O", 0.7514, 0.3352, 0.534], ["O", 0.5502, 0.9362, 0.7212], ["Hf", 0.799, 0.6987, 0.6642], ["Hf", 0.4099, 0.3466, 0.5772], ["O", 0.7505, 0.3, 0.7847], ["O", 0.9584, 0.3257, 0.7095], ["O", 0.0052, 0.4863, 0.7695], ["O", 0.9986, 0.9222, 0.8629], ["O", 0.5955, 0.1183, 0.7751], ["O", 0.2502, 0.4313, 0.7194], ["Hf", 0.0192, 0.6684, 0.7463], ["Al", 0.8865, 0.9486, 0.7331], ["O", 0.5317, 0.7296, 0.8819], ["O", 0.6721, 0.0099, 0.8632], ["O", 0.9081, 0.7163, 0.9414], ["Al", 0.6553, 0.9634, 0.6764], ["O", 0.5896, 0.7736, 0.5428], ["Hf", 0.2779, 0.7927, 0.7811], ["O", 0.177, 0.6755, 0.7136], ["O", 0.4408, 0.6434, 0.6762], ["O", 0.5097, 0.2022, 0.5807], ["O", 0.0939, 0.8442, 0.7799], ["O", 0.9979, 0.0098, 0.5451], ["O", 0.2212, 0.4036, 0.8056], ["O", 0.7614, 0.5419, 0.9566], ["O", 0.7957, 0.0259, 0.693], ["O", 0.6342, 0.1383, 0.501], ["O", 0.462, 0.4543, 0.5275], ["Hf", 0.9838, 0.326, 0.6379], ["Hf", 0.7007, 0.6917, 0.9233], ["Al", 0.4594, 0.8403, 0.5555], ["O", 0.5455, 0.6603, 0.9643], ["O", 0.3177, 0.5142, 0.953], ["O", 0.5984, 0.0504, 0.6321], ["Hf", 0.4244, 0.0376, 0.7524], ["O", 0.603, 0.3981, 0.6053], ["Al", 0.1727, 0.5135, 0.8484], ["O", 0.69, 0.8642, 0.9445], ["O", 0.4319, 0.8996, 0.8028], ["O", 0.4468, 0.0459, 0.8808], ["O", 0.1306, 0.1405, 0.4991], ["O", 0.6453, 0.7597, 0.7887], ["O", 0.9154, 0.6826, 0.6128], ["Hf", 0.2769, 0.0028, 0.882], ["O", 0.0686, 0.6147, 0.8825], ["O", 0.695, 0.3825, 0.699], ["Hf", 0.5772, 0.8611, 0.8408], ["O", 0.3189, 0.786, 0.5344], ["O", 0.2535, 0.0157, 0.58], ["O", 0.2297, 0.043, 0.7772], ["O", 0.4872, 0.2493, 0.9379], ["O", 0.2812, 0.2752, 0.5349], ["Al", 0.8932, 0.0631, 0.6421], ["O", 0.9224, 0.7075, 0.806], ["Hf", 0.5779, 0.2962, 0.7487], ["O", 0.6847, 0.5994, 0.6209], ["Hf", 0.2615, 0.5695, 0.6693], ["O", 0.1474, 0.9024, 0.6568], ["O", 0.8951, 0.5812, 0.7039], ["O", 0.0877, 0.407, 0.8847], ["Hf", 0.063, 0.7627, 0.8454], ["O", 0.861, 0.4351, 0.6192], ["O", 0.0733, 0.7911, 0.5676], ["Al", 0.7724, 0.6756, 0.8181], ["O", 0.3607, 0.0789, 0.6824], ["O", 0.1024, 0.4858, 0.6395], ["O", 0.5831, 0.4912, 0.8935], ["O", 0.7552, 0.7971, 0.8637], ["O", 0.4033, 0.2235, 0.7527], ["O", 0.1335, 0.6143, 0.5106], ["Hf", 0.4149, 0.0619, 0.6108], ["O", 0.1656, 0.6437, 0.8043], ["Hf", 0.6962, 0.4147, 0.8485], ["Hf", 0.4415, 0.5775, 0.9084], ["O", 0.1011, 0.5967, 0.9784], ["O", 0.661, 0.8111, 0.6697], ["O", 0.2979, 0.2213, 0.6187], ["O", 0.1481, 0.1126, 0.8629], ["O", 0.879, 0.1201, 0.8663], ["O", 0.7947, 0.5851, 0.8737], ["O", 0.2332, 0.9974, 0.9468], ["O", 0.3822, 0.8505, 0.9822], ["O", 0.47, 0.4328, 0.7226], ["Hf", 0.9363, 0.5132, 0.9118], ["O", 0.8247, 0.2013, 0.6291], ["O", 0.8393, 0.8079, 0.5261], ["O", 0.5306, 0.2427, 0.6788], ["O", 0.8557, 0.0026, 0.7893], ["O", 0.0205, 0.0315, 0.7311], ["O", 0.9004, 0.7998, 0.7159], ["Hf", 0.8356, 0.4405, 0.7397], ["O", 0.4689, 0.991, 0.5381], ["O", 0.0407, 0.1282, 0.635], ["O", 0.6783, 0.5851, 0.5092], ["O", 0.3826, 0.4349, 0.6382], ["O", 0.8643, 0.3691, 0.8783], ["O", 0.0312, 0.2126, 0.9449], ["Al", 0.9334, 0.8682, 0.5686], ["Hf", 0.8378, 0.9522, 0.8912], ["Hf", 0.343, 0.2818, 0.6883], ["O", 0.6504, 0.2372, 0.8651], ["Hf", 0.1053, 0.3365, 0.755], ["O", 0.0599, 0.3107, 0.5765], ["Hf", 0.6488, 0.2302, 0.6276], ["Hf", 0.14, 0.1573, 0.5746]]}, "structure_after_r2scan": {"lattice_angstrom": [[11.229, 0.0, 0.0], [0.0, 11.229, 0.0], [0.0, 0.0, 28.967]], "sites_fractional": [["Ge", 0.0105, 0.0217, 0.4851], ["Ge", 0.2238, 0.2451, 0.4782], ["Ge", 0.0001, 0.5324, 0.4809], ["Ge", 0.2283, 0.7279, 0.4844], ["Ge", 0.5228, 0.0337, 0.4845], ["Ge", 0.7251, 0.2553, 0.4877], ["Ge", 0.5295, 0.5123, 0.4811], ["Ge", 0.684, 0.7391, 0.5007], ["Ge", 0.3713, 0.128, 0.4359], ["Ge", 0.3807, 0.6287, 0.4372], ["Ge", 0.8698, 0.1353, 0.4396], ["Ge", 0.8511, 0.6473, 0.4375], ["Si", 0.1164, 0.3886, 0.435], ["Si", 0.1212, 0.8751, 0.4379], ["Si", 0.6292, 0.3777, 0.4312], ["Si", 0.624, 0.88, 0.4395], ["Si", 0.2483, 0.9962, 0.3892], ["Si", 0.2531, 0.5015, 0.3887], ["Si", 0.7514, 1.0, 0.3906], ["Si", 0.7559, 0.5028, 0.3871], ["Ge", 0.9997, 0.253, 0.3882], ["Ge", 0.9971, 0.7502, 0.3882], ["Ge", 0.4993, 0.2527, 0.3868], ["Ge", 0.5028, 0.7577, 0.3885], ["Ge", 0.1264, 0.1236, 0.3392], ["Ge", 0.3736, 0.3764, 0.3392], ["Ge", 0.1264, 0.6236, 0.3392], ["Ge", 0.3736, 0.8764, 0.3392], ["Ge", 0.6264, 0.1236, 0.3392], ["Ge", 0.8736, 0.3764, 0.3392], ["Ge", 0.6264, 0.6236, 0.3392], ["Ge", 0.8736, 0.8764, 0.3392], ["Ge", 0.0014, 0.9986, 0.2897], ["Ge", 0.2486, 0.2514, 0.2897], ["Ge", 0.0014, 0.4986, 0.2897], ["Ge", 0.2486, 0.7514, 0.2897], ["Ge", 0.5014, 0.9986, 0.2897], ["Ge", 0.7486, 0.2514, 0.2897], ["Ge", 0.5014, 0.4986, 0.2897], ["Ge", 0.7486, 0.7514, 0.2897], ["Ge", 0.3736, 0.1236, 0.2412], ["Ge", 0.3736, 0.6236, 0.2412], ["Ge", 0.8736, 0.1236, 0.2412], ["Ge", 0.8736, 0.6236, 0.2412], ["Si", 0.1264, 0.3764, 0.2412], ["Si", 0.1264, 0.8764, 0.2412], ["Si", 0.6264, 0.3764, 0.2412], ["Si", 0.6264, 0.8764, 0.2412], ["Si", 0.2486, 0.9986, 0.1938], ["Si", 0.2486, 0.4986, 0.1938], ["Si", 0.7486, 0.9986, 0.1938], ["Si", 0.7486, 0.4986, 0.1938], ["Ge", 0.0014, 0.2514, 0.1938], ["Ge", 0.0014, 0.7514, 0.1938], ["Ge", 0.5014, 0.2514, 0.1938], ["Ge", 0.5014, 0.7514, 0.1938], ["Ge", 0.1264, 0.1236, 0.1454], ["Ge", 0.3736, 0.3764, 0.1454], ["Ge", 0.1264, 0.6236, 0.1454], ["Ge", 0.3736, 0.8764, 0.1454], ["Ge", 0.6264, 0.1236, 0.1454], ["Ge", 0.8736, 0.3764, 0.1454], ["Ge", 0.6264, 0.6236, 0.1454], ["Ge", 0.8736, 0.8764, 0.1454], ["Ge", 0.9967, 0.0025, 0.0917], ["Ge", 0.254, 0.2471, 0.0927], ["Ge", 0.0106, 0.4912, 0.0965], ["Ge", 0.2408, 0.7546, 0.097], ["Ge", 0.5038, 0.9975, 0.0959], ["Ge", 0.7508, 0.2487, 0.0956], ["Ge", 0.5022, 0.4926, 0.0934], ["Ge", 0.7487, 0.752, 0.0967], ["Ge", 0.3739, 0.1083, 0.0432], ["Ge", 0.358, 0.6178, 0.0521], ["Ge", 0.8543, 0.1163, 0.0419], ["Ge", 0.8721, 0.6142, 0.054], ["Si", 0.1351, 0.3745, 0.0428], ["Si", 0.1181, 0.8695, 0.0425], ["Si", 0.6304, 0.3637, 0.0423], ["Si", 0.6324, 0.8801, 0.0473], ["Si", 0.2763, 0.9522, 0.9982], ["Si", 0.2234, 0.5309, 0.9968], ["Si", 0.7253, 0.988, 0.9836], ["Si", 0.7827, 0.4741, 0.0041], ["Ge", 0.9845, 0.2628, 0.0], ["Ge", 0.9929, 0.7179, 0.9971], ["Ge", 0.5227, 0.2101, 0.993], ["Ge", 0.484, 0.7545, 0.0119], ["O", 0.3252, 0.5499, 0.8555], ["O", 0.8989, 0.4017, 0.9805], ["Al", 0.5582, 0.1365, 0.9007], ["O", 0.3977, 0.6616, 0.769], ["Hf", 0.0581, 0.5945, 0.5859], ["Hf", 0.7337, 0.1426, 0.8149], ["O", 0.2268, 0.852, 0.8536], ["O", 0.0215, 0.2278, 0.8009], ["O", 0.2962, 0.8998, 0.7256], ["O", 0.3937, 0.8785, 0.6103], ["Hf", 0.558, 0.5083, 0.6655], ["Hf", 0.1682, 0.0327, 0.6996], ["O", 0.8618, 0.8826, 0.6208], ["Hf", 0.0065, 0.2494, 0.8779], ["Hf", 0.3664, 0.4848, 0.7831], ["O", 0.5216, 0.4043, 0.8046], ["Hf", 0.2049, 0.8483, 0.601], ["O", 0.8539, 0.0101, 0.9562], ["O", 0.6269, 0.0923, 0.9639], ["Hf", 0.542, 0.7473, 0.724], ["O", 0.7404, 0.5362, 0.7955], ["O", 0.9395, 0.5033, 0.5377], ["Hf", 0.7646, 0.5032, 0.5737], ["O", 0.6597, 0.6202, 0.7105], ["Hf", 0.0534, 0.0441, 0.8024], ["O", 0.2278, 0.6705, 0.6107], ["O", 0.1664, 0.2279, 0.7039], ["O", 0.7301, 0.326, 0.5424], ["O", 0.5359, 0.9385, 0.7195], ["Hf", 0.7974, 0.7088, 0.6607], ["Hf", 0.4049, 0.3598, 0.5782], ["O", 0.7407, 0.3068, 0.7854], ["O", 0.9394, 0.3296, 0.7105], ["O", 0.9946, 0.4936, 0.7688], ["O", 0.9891, 0.9278, 0.8634], ["O", 0.5862, 0.1223, 0.7742], ["O", 0.243, 0.4396, 0.7215], ["Hf", 0.0111, 0.6762, 0.7471], ["Al", 0.876, 0.9514, 0.7349], ["O", 0.5226, 0.7366, 0.8824], ["O", 0.6617, 0.0189, 0.8654], ["O", 0.9042, 0.7177, 0.9442], ["Al", 0.6414, 0.9668, 0.6755], ["O", 0.5477, 0.757, 0.5311], ["Hf", 0.2682, 0.7926, 0.7784], ["O", 0.1757, 0.6868, 0.7182], ["O", 0.4408, 0.6495, 0.6778], ["O", 0.4976, 0.2084, 0.5761], ["O", 0.0859, 0.8508, 0.7813], ["O", 0.9541, 0.9845, 0.5397], ["O", 0.2085, 0.4081, 0.806], ["O", 0.7529, 0.547, 0.9573], ["O", 0.788, 0.0161, 0.6911], ["O", 0.6397, 0.1271, 0.5027], ["O", 0.4346, 0.4562, 0.5234], ["Hf", 0.94, 0.2868, 0.6425], ["Hf", 0.6965, 0.7025, 0.9255], ["Al", 0.4379, 0.8414, 0.5532], ["O", 0.5406, 0.6673, 0.9642], ["O", 0.3127, 0.5185, 0.9533], ["O", 0.5881, 0.0571, 0.6314], ["Hf", 0.4098, 0.0411, 0.7506], ["O", 0.5762, 0.4146, 0.6022], ["Al", 0.1631, 0.5188, 0.8492], ["O", 0.6932, 0.8726, 0.947], ["O", 0.4216, 0.9009, 0.8005], ["O", 0.4426, 0.0342, 0.8806], ["O", 0.1139, 0.1409, 0.506], ["O", 0.6365, 0.7671, 0.7902], ["O", 0.8941, 0.6254, 0.6085], ["Hf", 0.2683, 0.0054, 0.8839], ["O", 0.0591, 0.6212, 0.8839], ["O", 0.6838, 0.392, 0.7023], ["Hf", 0.5631, 0.8702, 0.8421], ["O", 0.2926, 0.8015, 0.5327], ["O", 0.2352, 0.0259, 0.5843], ["O", 0.2183, 0.0604, 0.7739], ["O", 0.4749, 0.2372, 0.9368], ["O", 0.2645, 0.286, 0.5358], ["Al", 0.8832, 0.0301, 0.6394], ["O", 0.9136, 0.7136, 0.8066], ["Hf", 0.5697, 0.3009, 0.7475], ["O", 0.6783, 0.6032, 0.6223], ["Hf", 0.2535, 0.5806, 0.6703], ["O", 0.1322, 0.8999, 0.6577], ["O", 0.8908, 0.5906, 0.7021], ["O", 0.076, 0.4135, 0.8846], ["Hf", 0.0552, 0.769, 0.8465], ["O", 0.8025, 0.3854, 0.6229], ["O", 0.0515, 0.7777, 0.5718], ["Al", 0.7631, 0.6847, 0.8201], ["O", 0.3497, 0.0864, 0.6809], ["O", 0.103, 0.5084, 0.6435], ["O", 0.5701, 0.4904, 0.8936], ["O", 0.7451, 0.8062, 0.865], ["O", 0.396, 0.2282, 0.7498], ["O", 0.1289, 0.6124, 0.5097], ["Hf", 0.411, 0.0659, 0.6105], ["O", 0.1542, 0.6481, 0.8059], ["Hf", 0.6847, 0.4183, 0.8487], ["Hf", 0.434, 0.5835, 0.9082], ["O", 0.1014, 0.6016, 0.9805], ["O", 0.6524, 0.8138, 0.6692], ["O", 0.2948, 0.2323, 0.6179], ["O", 0.1416, 0.1159, 0.8632], ["O", 0.8693, 0.1287, 0.8659], ["O", 0.7834, 0.5937, 0.875], ["O", 0.2275, 0.9996, 0.9489], ["O", 0.3772, 0.8536, 0.9842], ["O", 0.4597, 0.4363, 0.7225], ["Hf", 0.9257, 0.5183, 0.9121], ["O", 0.8105, 0.1632, 0.6227], ["O", 0.8032, 0.765, 0.5375], ["O", 0.5252, 0.2612, 0.6709], ["O", 0.8421, 0.007, 0.79], ["O", 0.0097, 0.035, 0.7319], ["O", 0.8946, 0.8045, 0.7167], ["Hf", 0.8218, 0.4583, 0.7398], ["O", 0.461, 0.993, 0.539], ["O", 0.0252, 0.1111, 0.6375], ["O", 0.6658, 0.5714, 0.5109], ["O", 0.3671, 0.446, 0.6393], ["O", 0.8534, 0.3754, 0.8784], ["O", 0.0243, 0.2192, 0.9441], ["Al", 0.9112, 0.8475, 0.5649], ["Hf", 0.8301, 0.9619, 0.8916], ["Hf", 0.335, 0.293, 0.6875], ["O", 0.64, 0.2412, 0.8652], ["Hf", 0.0939, 0.3447, 0.754], ["O", 0.0454, 0.3187, 0.5906], ["Hf", 0.6458, 0.2452, 0.616], ["Hf", 0.1484, 0.1818, 0.5781]]}, "definitions": "The barrier for holes is the channel's valence edge less the insulator's, and that for electrons is the insulator's conduction edge less the channel's. By our own rule, the glass's valence edge passes over one filled level for every 20 anions, which in oxides usually puts it 0.2 to 0.7 eV under the highest, and with nitrogen can put it further. Its conduction edge passes over up to as many empty levels that are spread over fewer than ten atoms.", "run_times": ["r²SCAN and HSE06 on the channel's crystal in our DFT code (8 atoms): 227 s on 16 vCPUs (AMD EPYC).", "melt, quench and vibrations of the glass with PET-MAD, 6 runs (116 atoms): 1,861 to 2,797 s each on 4 vCPUs (AMD EPYC).", "r²SCAN relaxation of the glass in our DFT code, 6 runs (116 atoms): 190 to 754 s each on 16 vCPUs (AMD EPYC, Intel Xeon).", "levels of the glass in our DFT code, once with HSE06 and twice with dielectric-dependent PBE0, 6 runs (116 atoms): 586 to 992 s each on 16 vCPUs (AMD EPYC, Intel Xeon).", "melt and quench of the insulator on the channel with PET-MAD, 10 runs (220 atoms): 720 to 1,123 s each on 16 vCPUs (AMD EPYC, Intel Xeon).", "r²SCAN relaxation of the stack in our DFT code, 10 runs (220 atoms): 225 to 613 s each on 16 vCPUs (Intel Xeon)."]}